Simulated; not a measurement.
{"formula": "SrMg9Pd3", "space_group": "C2/m", "property": "plasma frequency and Fermi velocity", "method": {"name": "r²SCAN", "program": "The DFT code and BoltzTraP2 26.3.1", "known_error": "In our tests on 28 metals, its plasma frequencies missed the measured ones by 13% in the median and were mostly too high, most of all in the magnets Fe and FeSn, at 1.7 and 2.6 times the measured."}, "notes": ["BoltzTraP2 interpolated the bands from 12612 irreducible k-points. The sums over the Fermi surface are at 300 K, without spin–orbit coupling. The plasma frequency is Drude's, unscreened. All electrons are taken to have one mean free path λ, which isn't calculated. Correlations that make electrons heavier are left out."], "values": {"plasma_frequency_eV": 4.6, "rms_fermi_velocity_1e5_m_per_s": 6.31, "resistivity_times_mean_free_path_1e-16_ohm_m2": 16.2, "lowest_plasma_frequency_eV": 4.04, "highest_plasma_frequency_eV": 5.14, "resistivity_times_mean_free_path_along_best_axis_1e-16_ohm_m2": 13.9, "resistivity_times_mean_free_path_along_worst_axis_1e-16_ohm_m2": 19.7}, "structure": {"cell": {"a": 5.644, "b": 14.15, "c": 7.286, "beta": 111.63}, "sites": [["Sr", "2a", 0, 0, 0], ["Mg", "2c", 0, 0, 0.5], ["Mg", "8j", 0.0931, 0.3848, 0.2178], ["Mg", "8j", 0.1624, 0.179, 0.3284], ["Pd", "2d", 0, 0.5, 0.5], ["Pd", "4e", 0.25, 0.25, 0]], "relaxed_in": "r²SCAN", "starting_structure": "a calculated one from the Alexandria database"}, "ground_state": {"method": "r²SCAN", "program": "dft", "energy_above_hull_meV_per_atom": 41, "magnetic_order": "none"}, "notes_on_the_results": {"notes": ["The plasma frequency is 5.14 eV at 4° from the normal to the ab plane, 4.55 along b and 4.04 at 4° from a, with a root mean square of 4.60. On their own k-mesh, these sums have 0.42 states per eV and atom at the Fermi level.", "The resistivity times λ is 13.9 × 10⁻¹⁶ Ω m² at 4° from the normal to the ab plane, 15.9 along b and 19.7 at 4° from a, with a harmonic mean of 16.2."]}, "run_times": {"this_property": ["r²SCAN single point with band energies, 24 runs (13 atoms, 192 k-points): from 15 s (bands at 104 k-points) to 48 s (bands at 1,261 k-points) on 16 vCPUs (AMD EPYC), summing to 14 min.", "BoltzTraP2, band interpolation and Boltzmann transport, 4 runs (13 atoms, 9 bands): from 4 s (104 irreducible k-points) to 17 s (1,646 irreducible k-points) on 4 vCPUs (AMD EPYC), summing to 34 s.", "BoltzTraP2, band interpolation and Boltzmann transport, 2 runs (13 atoms, 9 bands): 52 s (4,599 irreducible k-points) and 12 min (12,612 irreducible k-points) on 32 vCPUs.", "Together these used 10 vCPU-hours."]}}